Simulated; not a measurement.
{"formula": "BaCu4SnP2", "space_group": "P4/mmm", "property": "orbital make-up of the electronic states", "method": {"name": "r²SCAN, with Löwdin's projections of the states", "program": "our DFT code", "known_error": "In our tests on 61 crystals, our DFT code and VASP agreed within 0.05 eV on a centre and 1 point on a share nine times in ten, but another choice of orbitals often changes a share by 10 to 60% of itself, and typically moves a centre by 0.1 eV, or by 0.3 for an early metal's d and 0.7 for a metal's p."}, "notes": ["Our DFT code projects the states on free atoms' orbitals, made orthogonal by Löwdin's method, and our own script averages over energy, so counts and shares are approximate.", "A shell's centre is the mean energy of the middle 80% of its filled states, over all its element's atoms, and its marks are the means around their 10% and 90% points. Its count includes its share of the bonds, so a formally empty shell has one too.", "Energies are from the Fermi level, and states are counted down to −12 eV, or −17 for Ba 5p, Sn 5s, Sn 5p and P 3p. A shell may have gaps between its marks, so its centre is a mean and needn't be a level. Weight in a distant band can pull a mark far out, and the centre too.", "Densities of states are of both spins, and are converged to about 5%, except beside narrow peaks and in dips. Those at the Fermi level are averaged over about 0.1 eV, so beside a steep edge they take in its tail.", "The rest of the states lies in shells that aren't named, such as most elements' outer s, or in no orbital, as between the atoms. Most metals' empty p shells aren't projected on, so their neighbours' counts and shares take in part of that weight.", "The empty d shell of Ba is projected on for the shares, and not for the counts.", "The d shell of Ba is wide enough to take in part of the neighbours' states, so its weight at the Fermi level can be too high.", "These states are calculated without spin–orbit coupling, which would split Ba 5p and Sn 5p.", "The remaining notes are on the crystal's structure and ground state.", "r²SCAN puts grey tin, the reference for Sn, about 0.1 eV per atom too far below white tin, the metal (against the real difference in Mehl et al., arXiv:2010.07168). So a metal's formation energy can be about 0.1 eV too high for each Sn atom, as our fit to measured intermetallics also finds, with a wide scatter. That changes its energy above the hull only where elemental Sn is a competing phase."], "values": {"filled_shells": {"Ba 5p": {"electrons_per_atom": 6.0, "centre_eV": -13.7, "lower_mark_eV": -14.1, "upper_mark_eV": -12.7}, "Cu 3d": {"electrons_per_atom": 9.7, "centre_eV": -3.3, "lower_mark_eV": -4.5, "upper_mark_eV": -2.1}, "Sn 5s": {"electrons_per_atom": 1.6, "centre_eV": -7.54, "lower_mark_eV": -8.9, "upper_mark_eV": -1.6}, "Sn 5p": {"electrons_per_atom": 3.1, "centre_eV": -3.19, "lower_mark_eV": -5.6, "upper_mark_eV": -0.4}, "P 3p": {"electrons_per_atom": 4.4, "centre_eV": -3.28, "lower_mark_eV": -5.5, "upper_mark_eV": -0.7}}, "states_at_the_fermi_level_per_eV_per_atom": 0.36, "mean_states_per_eV_per_atom_in_ranges_from_the_fermi_level": {"−1.5 to 0 eV": 0.49, "−0.3 to 0 eV": 0.36, "0 to 0.3 eV": 0.31, "0 to 1.5 eV": 0.26}, "shares_at_the_fermi_level_percent": {"Sn 5p": 29, "P 3p": 29, "Cu 3d": 21, "Ba 5d": 10, "Sn 5s": 1, "the rest": 10}, "states_at_the_fermi_level_per_eV_per_atom_of_its_element": {"Ba 5d": 0.28, "Cu 3d": 0.15, "Sn 5s": 0.029, "Sn 5p": 0.82, "P 3p": 0.41}}, "structure": {"cell": {"a": 4.027, "c": 9.356}, "sites": [["Ba", "1a", 0, 0, 0], ["Cu", "4i", 0, 0.5, 0.3124], ["Sn", "1b", 0, 0, 0.5], ["P", "2h", 0.5, 0.5, 0.2008]], "relaxed_in": "r²SCAN", "starting_structure": "a calculated one from the Alexandria database"}, "ground_state": {"method": "r²SCAN", "program": "our DFT code", "energy_above_hull_meV_per_atom": 48, "magnetic_order": "none"}, "notes_on_the_results": {"notes": ["Within 1.5 eV of the Fermi level the density of states, per eV and atom and averaged over about 0.1 eV, is highest (0.80) at the lower end of that range. Within 1.5 eV of the Fermi level it is lowest (0.14) at +1.45 eV."]}, "run_times": {"this_property": ["Our DFT code, r²SCAN single point with density of states, 2 runs (8 atoms, 324 k-points, 1,792-point k-mesh for the density of states): 33 to 36 s each on 4 vCPUs (AMD EPYC).", "Of these, the runs added for the analysis of the shells (methods run: r²SCAN) used 2.2 vCPU-minutes.", "Of these, the runs added for the analysis of the Fermi level (methods run: r²SCAN) used 2.4 vCPU-minutes.", "A calculation may also rest on runs that weren't added for it."]}}